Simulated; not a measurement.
{"series": "Mn on C's site in 4H-SiC, at each charge, as a scatterer of heat", "what_changes": "the charge", "about": "These values are gathered from the members' own records, and the series may have further members that aren't given here. A pair of members is compared in the methods that have both. The methods disagree on it if two put it in opposite orders, each by more than any stated margin, and it's otherwise too close to tell if one is within that margin. Signs are counted likewise. A percentage is null where the mean size is within the margin. Agreement between methods doesn't show that they're right.", "quantities": [{"quantity": "the thermal resistivity that 1e20 defects per cm³ add at 300 K, in m K/kW", "methods_and_checks": ["Each value is from VASP's force constants in that method, our T-matrix for one defect, and phono3py's Boltzmann equation, with our own sum over the three lowest branches. HSE06 and PBEsol take part of their force constants from r²SCAN, so the three aren't independent. Scattering by free carriers is left out, and for dopants that give them the measured added resistivity is typically four times r²SCAN's. For other impurities r²SCAN's is typically off by a factor of 1.6, either way. Both missed our pass mark of 1.5. Defects nearly always lower the conductivity, so the tally of signs says little here."], "members": [{"member": "a charge of +2", "note": "It's at 2a (0, 0, 0.1874). In r²SCAN the guest has moved 1.4 Å off the site of the C that it replaces, so it isn't a plain substitution, and is more like an interstitial beside a vacancy.", "r²SCAN": 5.06, "HSE06": 4.88, "PBEsol": 5.89}, {"member": "a charge of +1", "note": "It's at 2a (0, 0, 0.1874). In r²SCAN the guest has moved 1.0 Å off the site of the C that it replaces, so it isn't a plain substitution, and is more like an interstitial beside a vacancy.", "r²SCAN": 4.17, "HSE06": 4.45, "PBEsol": 5.0}], "agreement": {"all methods": {"on_each_member's_sign": {"agree": 2, "disagree": 0}, "on_each_pair's_order": {"agree": 1, "disagree": 0}}, "HSE06 against r²SCAN": {"on_each_member's_sign": {"agree": 2, "disagree": 0}, "on_each_pair's_order": {"agree": 1, "disagree": 0}, "mean_difference": 0.05, "mean_absolute_difference_as_percent_of_the_mean_size": 5.0, "mean_absolute_difference_in_changes_between_members_as_percent_of_their_mean_size": 51.7}, "PBEsol against r²SCAN": {"on_each_member's_sign": {"agree": 2, "disagree": 0}, "on_each_pair's_order": {"agree": 1, "disagree": 0}, "mean_difference": 0.83, "mean_absolute_difference_as_percent_of_the_mean_size": 18.0, "mean_absolute_difference_in_changes_between_members_as_percent_of_their_mean_size": 0.0}}}, {"quantity": "the fall in the conductivity, as a mean over directions, at 300 K with 1e20 defects per cm³, in per cent", "methods_and_checks": ["Each value is from VASP's force constants in that method, our T-matrix for one defect, and phono3py's Boltzmann equation, with our own sum over the three lowest branches. HSE06 and PBEsol take part of their force constants from r²SCAN, so the three aren't independent. Scattering by free carriers is left out, and for dopants that give them the measured added resistivity is typically four times r²SCAN's. For other impurities r²SCAN's is typically off by a factor of 1.6, either way. Both missed our pass mark of 1.5. Defects nearly always lower the conductivity, so the tally of signs says little here."], "members": [{"member": "a charge of +2", "note": "It's at 2a (0, 0, 0.1874). In r²SCAN the guest has moved 1.4 Å off the site of the C that it replaces, so it isn't a plain substitution, and is more like an interstitial beside a vacancy.", "r²SCAN": 67.6, "HSE06": 68.9, "PBEsol": 70.9}, {"member": "a charge of +1", "note": "It's at 2a (0, 0, 0.1874). In r²SCAN the guest has moved 1.0 Å off the site of the C that it replaces, so it isn't a plain substitution, and is more like an interstitial beside a vacancy.", "r²SCAN": 63.2, "HSE06": 66.9, "PBEsol": 67.4}], "agreement": {"margin": 1.0, "all methods": {"on_each_member's_sign": {"agree": 2, "disagree": 0}, "on_each_pair's_order": {"agree": 1, "disagree": 0}}, "HSE06 against r²SCAN": {"on_each_member's_sign": {"agree": 2, "disagree": 0}, "on_each_pair's_order": {"agree": 1, "disagree": 0}, "mean_difference": 2.5, "mean_absolute_difference_as_percent_of_the_mean_size": 3.8, "mean_absolute_difference_in_changes_between_members_as_percent_of_their_mean_size": 54.5}, "PBEsol against r²SCAN": {"on_each_member's_sign": {"agree": 2, "disagree": 0}, "on_each_pair's_order": {"agree": 1, "disagree": 0}, "mean_difference": 3.75, "mean_absolute_difference_as_percent_of_the_mean_size": 5.7, "mean_absolute_difference_in_changes_between_members_as_percent_of_their_mean_size": 20.5}}}, {"quantity": "the guest's mean stiffness against being moved alone, as a change in per cent from that of the atom that it replaces", "methods_and_checks": ["Each value is from VASP's force constants in that method, our T-matrix for one defect, and phono3py's Boltzmann equation, with our own sum over the three lowest branches. HSE06 and PBEsol take part of their force constants from r²SCAN, so the three aren't independent. Scattering by free carriers is left out, and for dopants that give them the measured added resistivity is typically four times r²SCAN's. For other impurities r²SCAN's is typically off by a factor of 1.6, either way. Both missed our pass mark of 1.5."], "members": [{"member": "a charge of +2", "note": "It's at 2a (0, 0, 0.1874). In r²SCAN the guest has moved 1.4 Å off the site of the C that it replaces, so it isn't a plain substitution, and is more like an interstitial beside a vacancy.", "r²SCAN": -17.0, "HSE06": -20.0, "PBEsol": -14.0}, {"member": "a charge of +1", "note": "It's at 2a (0, 0, 0.1874). In r²SCAN the guest has moved 1.0 Å off the site of the C that it replaces, so it isn't a plain substitution, and is more like an interstitial beside a vacancy.", "r²SCAN": -23.0, "HSE06": -29.0, "PBEsol": -24.0}], "agreement": {"margin": 2.0, "all methods": {"on_each_member's_sign": {"agree": 2, "disagree": 0}, "on_each_pair's_order": {"agree": 1, "disagree": 0}}, "HSE06 against r²SCAN": {"on_each_member's_sign": {"agree": 2, "disagree": 0}, "on_each_pair's_order": {"agree": 1, "disagree": 0}, "mean_difference": -4.5, "mean_absolute_difference_as_percent_of_the_mean_size": 22.5, "mean_absolute_difference_in_changes_between_members_as_percent_of_their_mean_size": 50.0}, "PBEsol against r²SCAN": {"on_each_member's_sign": {"agree": 2, "disagree": 0}, "on_each_pair's_order": {"agree": 1, "disagree": 0}, "mean_difference": 1.0, "mean_absolute_difference_as_percent_of_the_mean_size": 10.0, "mean_absolute_difference_in_changes_between_members_as_percent_of_their_mean_size": 66.7}}}]}